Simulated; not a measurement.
{"formula": "Sr3Zn4Ga2", "space_group": "C2/m", "property": "orbital make-up of the electronic states", "method": {"name": "r²SCAN, with Löwdin's projections of the states", "program": "our DFT code", "known_error": "In our tests on 61 crystals, our DFT code and VASP agreed within 0.05 eV on a centre and 1 point on a share nine times in ten, but another choice of orbitals often changes a share by 10 to 60% of itself, and typically moves a centre by 0.1 eV, or by 0.3 for an early metal's d and 0.7 for a metal's p."}, "notes": ["Our DFT code projects the states on free atoms' orbitals, made orthogonal by Löwdin's method, and our own script averages over energy, so counts and shares are approximate.", "A shell's centre is the mean energy of the middle 80% of its filled states, over all its element's atoms, and its marks are the means around their 10% and 90% points. Its count includes its share of the bonds, so a formally empty shell has one too.", "In our tests against measurement (in arXiv:1505.05245 and arXiv:2007.11150), r²SCAN put the d states of Zn and Cd 1.6 to 3.2 eV too high.", "Energies are from the Fermi level, and states are counted down to −17 eV. A shell may have gaps between its marks, so its centre is a mean and needn't be a level. Weight in a distant band can pull a mark far out, and the centre too.", "Densities of states are of both spins, and are converged to about 5%, except beside narrow peaks and in dips. Those at the Fermi level are averaged over about 0.1 eV, so beside a steep edge they take in its tail.", "The rest of the states lies in shells that aren't named, such as most elements' outer s, or in no orbital, as between the atoms. Most metals' empty p shells aren't projected on, so their neighbours' counts and shares take in part of that weight.", "The empty d shell of Sr is projected on for the shares, and not for the counts.", "The d shell of Sr is wide enough to take in part of the neighbours' states, so its weight at the Fermi level can be too high."], "caution": "The crystal's structure or ground state is in some doubt; see the notes after the results.", "structure": {"cell": {"a": 11.382, "b": 4.437, "c": 8.993, "beta": 106.85}, "sites": [["Sr", "2a", 0, 0, 0], ["Sr", "4i", 0.3807, 0, 0.6256], ["Zn", "4i", 0.0881, 0, 0.6394], ["Zn", "4i", 0.2721, 0, 0.9266], ["Ga", "4i", 0.3076, 0, 0.2327]], "relaxed_in": "r²SCAN", "starting_structure": "a calculated one from the Alexandria database"}, "values": {"filled_shells": {"Zn 3d": {"electrons_per_atom": 10.0, "centre_eV": -7.54, "lower_mark_eV": -7.9, "upper_mark_eV": -7.3}, "Ga 4s": {"electrons_per_atom": 1.6, "centre_eV": -6.34, "lower_mark_eV": -8.7, "upper_mark_eV": -2.5}, "Ga 4p": {"electrons_per_atom": 3.6, "centre_eV": -2.28, "lower_mark_eV": -5.8, "upper_mark_eV": -0.5}}, "states_at_the_fermi_level_per_eV_per_atom": 0.47, "mean_states_per_eV_per_atom_in_ranges_from_the_fermi_level": {"−1.5 to 0 eV": 0.46, "−0.3 to 0 eV": 0.48, "0 to 0.3 eV": 0.49, "0 to 1.5 eV": 0.51}, "shares_at_the_fermi_level_percent": {"Sr 4d": 46, "Ga 4p": 22, "Ga 4s": 1, "Zn 3d": 1, "the rest": 29}, "states_at_the_fermi_level_per_eV_per_atom_of_its_element": {"Sr 4d": 0.65, "Zn 3d": 0.009, "Ga 4s": 0.031, "Ga 4p": 0.46}}, "ground_state": {"method": "r²SCAN", "program": "our DFT code", "energy_above_hull_meV_per_atom": 56, "magnetic_order": "ferromagnetic", "kind_of_order_is_decided_in_this_method": false}, "notes_on_the_results": {"notes": ["Within 1.5 eV of the Fermi level the density of states, per eV and atom and averaged over about 0.1 eV, is highest (0.62) at +0.75 eV. Within 1.5 eV of the Fermi level it is lowest (0.33) at −0.70 eV.", "The remaining notes are on the crystal's structure and ground state.", "Another structure of this formula, one from Alexandria in space group C2/m too but with its atoms arranged differently, lies 49 meV per atom below the crystal.", "The magnetic order is undecided, since no order with opposed spins was tried. DFT often gives a metal weak moments that the real one lacks, so this one's may not be real."]}, "run_times": {"this_property": ["Our DFT code, r²SCAN single point with density of states, 4 runs (9 atoms, 2,048-point k-mesh for the density of states, spin-polarised): from 2.7 min (324 k-points) to 9.3 min (1,183 k-points) on 16 vCPUs (Intel Xeon), summing to 21 min.", "Of these, the runs added for the analysis of the shells (methods run: r²SCAN) used 2.1 vCPU-hours.", "Of these, the runs added for the analysis of the Fermi level (methods run: r²SCAN) used 3.4 vCPU-hours.", "A calculation may also rest on runs that weren't added for it."]}}